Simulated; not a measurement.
{"formula": "MgGeO3", "space_group": "C2/c", "property": "core-level shift in X-ray photoemission", "of": {"line": "Mg 2p", "reference": "magnesium, in space group 194"}, "method": {"name": "r²SCAN without spin–orbit coupling, with a core electron taken out of one atom in a supercell of 60 atoms, and the valence electrons relaxed (ΔSCF). Our own script subtracts the reference crystal's result", "program": "VASP 6.6.1, with our DFT code and pydefect 0.10.1 for a charged supercell's images", "known_error": "In our tests on 16 lines of oxides with a gap, 11 shifts were 0.4 to 1.5 eV above the measured ones, by 1.1 on average, and the others, which were Ti's and those of the narrow-gap Bi₂O₂Se, were up to 0.8 below them."}, "notes": ["The hole leaves the supercell charged. The screening part includes a correction of +0.75 eV for its periodic images, with the electrons' permittivity of 3.1 to 3.2 that our DFT code gives in r²SCAN.", "Where Mg is bonded to oxygen or fluorine, as here, its line is less sure than usual. In our tests on oxides, a second code's shifts differed from VASP's by 0.3 to 0.5 eV.", "Counted from the valence band's top, as the known error's measurements of such crystals are too, a shift tells as much of that top as of the atom's charge. Counted from the Fermi level, as most spectra are, the line would lie higher by up to that top's real distance from the conduction band. The top is r²SCAN's, whose error differs between kinds of state, so a small shift between two crystals with unlike tops may be the functional's.", "The sites of Mg are numbered as the structure lists them, and a value without a site is the mean over its atoms.", "A positive shift is a higher binding energy than the reference's. The initial-state part is from the level's depth in the ground state, and the screening part is positive where the hole is screened less well than in the reference. Satellites, vibrations and surfaces are left out.", "The level's depth is from the crystal's own cell, and the screening part from two runs of the supercell with the same settings, with the hole and without. There the hole's atom is a species of its own, and the others may have softer PAW files.", "The reference was calculated at its measured structure.", "The remaining notes are on the crystal's structure and ground state.", "The gap in r²SCAN is typically 20 to 30% too narrow, by our tests."], "values": {"binding_energy_from_the_valence_band_top_eV": 48.13, "binding_energy_shift_eV": -1.37, "initial_state_part_eV": -3.81, "screening_part_eV": 2.44, "binding_energy_from_the_valence_band_top_by_site_eV": {"Mg1": 47.91, "Mg2": 48.35}, "binding_energy_shift_by_site_eV": {"Mg1": -1.59, "Mg2": -1.15}, "initial_state_part_by_site_eV": {"Mg1": -4.01, "Mg2": -3.61}, "screening_part_by_site_eV": {"Mg1": 2.41, "Mg2": 2.46}, "counted_from": "the valence band's top", "reference_counted_from": "the Fermi level"}, "structure": {"cell": {"a": 9.603, "b": 8.932, "c": 5.162, "beta": 100.84}, "sites": [["Mg", "4e", 0, 0.0925, 0.25], ["Mg", "4e", 0, 0.7304, 0.25], ["Ge", "8f", 0.1997, 0.4052, 0.29], ["O", "8f", 0.116, 0.0904, 0.6309], ["O", "8f", 0.1172, 0.2566, 0.1182], ["O", "8f", 0.1389, 0.4302, 0.5982]], "relaxed_in": "r²SCAN", "starting_structure": "a measured one from the Crystallography Open Database"}, "ground_state": {"method": "r²SCAN", "program": "our DFT code", "energy_above_hull_meV_per_atom": 0, "magnetic_order": "none"}, "run_times": {"this_property": ["Our DFT code, r²SCAN DFPT permittivity and Born charges with their ground state (20 atoms, 48 k-points, 96-point k-mesh for the field's response in a reduced basis): 1.8 min on 16 vCPUs (Intel Xeon).", "pydefect, image-charge correction: 2 s on 4 vCPUs (AMD EPYC).", "Its runs, timed or not, include those on its reference."]}}